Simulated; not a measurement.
{"formula": "K2PuTa2O7", "space_group": "I4/mmm", "property": "altermagnetism and spin splitting", "method": {"name": "r²SCAN+U (U = 1 eV on Pu)", "program": "dft", "known_error": "Its classing of a given order agreed with a second analysis for all 137 antiferromagnets in our tests, so it is as sure as the calculated order and structure."}, "notes": ["These values belong to the calculated collinear order, which may well not be the real one, and another order would have others.", "In the calculated order, spins are opposed in all of the Pu–Pu pairs at 3.99 Å and in none at 5.64 Å. The real crystal's pattern can be another.", "The values leave out spin–orbit coupling.", "The remaining notes are on the crystal's structure and ground state.", "The moments on plutonium are the spins alone, without the orbital moment, which opposes the spin and is usually as large or larger. The real moments on plutonium, and their order, may be quite different, or they may vanish. With five 5f electrons plutonium's real moment is about 1 μB at most, and with six it is zero, so a larger spin here doesn't mean a larger real moment.", "r²SCAN+U can choose the wrong magnetic order, or give one to a crystal that really has none."], "caution": "The crystal's structure or ground state is in some doubt; see the notes after the results.", "values": {"is_altermagnet": false, "largest_spin_moment_within_a_sphere_μB": 5.04}, "structure": {"cell": {"a": 3.99, "c": 21.678}, "sites": [["K", "4e", 0, 0, 0.1927], ["Pu", "2a", 0, 0, 0], ["Ta", "4e", 0, 0, 0.4035], ["O", "2b", 0, 0, 0.5], ["O", "4e", 0, 0, 0.3181], ["O", "8g", 0, 0.5, 0.0844]], "relaxed_in": "r²SCAN+U (U = 1 eV on Pu)", "starting_structure": "a calculated one from the Alexandria database"}, "ground_state": {"method": "r²SCAN+U", "program": "dft", "energy_above_hull_meV_per_atom": 34, "magnetic_order": "antiferromagnetic"}, "notes_on_the_results": {"notes": ["It isn't an altermagnet, since a translation takes one spin's atoms to the other's, which makes the two spins' bands the same at every k-point. None of the orders that were searched is one.", "The remaining notes are on the crystal's structure and ground state.", "The crystal comes out as a metal with its U, which suits insulators: a U favours moments, and an order of charges or orbitals that would open a gap can be missed."]}}